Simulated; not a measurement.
{"formula": "SrNiIn4", "space_group": "Cmcm", "property": "surface energy and work function", "of": {"face": "(0 1 0)", "terminations": ["2 In, with In at 1.32 Å beneath it as cut", "In, with Sr at 0.75 Å beneath it as cut"]}, "method": {"name": "r²SCAN on a slab", "program": "dft", "known_error": "In our r²SCAN tests, work functions were 0.2 eV too low on average and up to 0.7 (37 faces of 16 crystals), and five elements' mean surface energies within 21% of measurement; compounds' are untested."}, "notes": ["The surface stress is rough: in our test on one face of a metal, it went from 0.8 to 1.9 N/m with the mesh and the thickness.", "The cut breaks 18.3 In–In (3.18 to 3.29 Å) and 18.3 Sr–In (3.39 to 3.56 Å) bonds per nm², for the two new faces together.", "The slab's two sides differ, so its energy and stress are their means, and any pair of numbers is in the order of the terminations.", "The slab is bare and stoichiometric. A learned potential (PET-OMat) chose its cut and starting positions, from which r²SCAN relaxed it, with its middle held. A reconstruction may have been missed, and no other thickness was tried."], "values": {"mean_surface_energy_J_per_m2": 0.8, "work_function_eV": [4.03, 3.62], "mean_tensile_surface_stress_averaged_over_directions_N_per_m": 0.3, "outer_atoms_move_out_from_slab_middle_A": [{"In": -0.19}, {"In": -0.03}]}, "structure": {"cell": {"a": 4.488, "b": 17.168, "c": 7.316}, "sites": [["Sr", "4c", 0, 0.3797, 0.25], ["Ni", "4c", 0, 0.7256, 0.25], ["In", "4a", 0, 0, 0], ["In", "4c", 0, 0.5769, 0.25], ["In", "8f", 0, 0.1906, 0.0502]], "relaxed_in": "r²SCAN", "starting_structure": "a calculated one from the Materials Project", "slab": {"atoms": 24, "thickness_A": 17.2, "surface_cell": {"a": 4.49, "b": 7.32, "gamma": 90.0}}}, "ground_state": {"method": "r²SCAN", "program": "dft", "energy_above_hull_meV_per_atom": 16, "magnetic_order": "none"}, "notes_on_the_results": {"notes": ["Another cut of this face gives 0.78 J/m²."]}, "run_times": {"this_property": ["The learned potential PET-OMat, first guess at the structure, which DFT may not use (12 atoms): 11 s on 4 vCPUs (AMD EPYC).", "The learned potential PET-OMat, screening and relaxations of candidate slabs, 3 runs (at most 112 atoms): from 36 s (1 face) to 4.6 min (14 faces) on 16 vCPUs (AMD EPYC), summing to 6.1 min.", "r²SCAN relaxation in a fixed cell, 4 runs (cell with vacuum): from 44 s (24 atoms, 45 k-points, 5 steps) to 3.2 min (48 atoms, 20 k-points, 5 steps) on 16 vCPUs (AMD EPYC), summing to 5.9 min.", "r²SCAN single point, 3 runs: from 48 s (48 atoms, 56 k-points, cell with vacuum) to 2.5 min (48 atoms, 35 k-points, cell with vacuum) on 16 vCPUs, summing to 5.0 min.", "r²SCAN single point, 4 runs: from 76 s (12 atoms, 832 k-points) to 6.1 min (60 atoms, 32 k-points, cell with vacuum) on 4 vCPUs, summing to 14 min.", "r²SCAN single point (24 atoms, 448 k-points): 5 s on one H100 GPU.", "Together these used 5.5 vCPU-hours and 5 s of an H100.", "These runs were for 4 cuts of its faces together."]}}